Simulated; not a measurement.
{"formula": "CaEuTe2", "space_group": "R-3m", "property": "Mössbauer parameters", "of": {"nucleus": "151Eu"}, "method": {"name": "r²SCAN+rVV10", "program": "dft", "known_error": "In our tests its isomer shifts missed 26 measured ones by 1.3 mm/s on average, of a range of 14."}, "notes": ["The parameters are for atoms at rest. Velocities are for the γ ray of 21.54 keV. The coupling is eQVzz, for the ground level's tabulated quadrupole moment Q of +903 mb (Stone, IAEA, INDC(NDS)-0833, 2021).", "The isomer shift is against EuF₃, from the density at the nucleus by a straight line that is fitted to the measured shifts of 26 sites. It spreads the shifts of Eu(II) about half as widely again as they are measured. For Eu(III) it has held only in oxides and a fluoride. Beside Cl and Br, r²SCAN left that ion partly divalent, and its shift 4 mm/s too low. We haven't compared this nucleus's calculated couplings with measured ones.", "Spin–orbit coupling is left out, which can move the gradients at and beside Eu and Te. In our tests it moved some heavy elements' by next to nothing, and Bi's in Bi₂Se₃ by over half.", "The gradients are those of the magnetic state, whose order, uneven filling of the orbitals or slight distortion can give a site a gradient or an asymmetry that the structure's symmetry forbids.", "In a metal, Eu that is really trivalent or of intermediate valence can come out too nearly divalent, with a shift that is several mm/s too low.", "The remaining notes are on the crystal's structure and ground state.", "r²SCAN can make the volume of a compound of divalent Eu 5% too small."], "caution": "The crystal's structure or ground state is in some doubt; see the notes after the results.", "structure": {"cell": {"a": 4.55, "c": 22.297}, "sites": [["Ca", "3a", 0, 0, 0], ["Eu", "3b", 0, 0, 0.5], ["Te", "6c", 0, 0, 0.2526]], "relaxed_in": "r²SCAN+rVV10", "starting_structure": "a calculated one from the Alexandria database"}, "values": {"sites": {"Eu": {"isomer_shift_mm_per_s": -12.1, "quadrupole_coupling_mm_per_s": -0.49, "Vzz_1e21_V_per_m2": -0.39, "asymmetry": 0, "Vzz_axis": "along c"}}}, "ground_state": {"method": "r²SCAN+rVV10", "program": "dft", "energy_above_hull_meV_per_atom": 7, "magnetic_order": "ferromagnetic", "kind_of_order_is_decided_in_this_method": false}, "notes_on_the_results": {"notes": ["No hyperfine field is given, since in our tests at Eu and Gd its contact part was 3 to 8 times the whole measured field.", "The remaining notes are on the crystal's structure and ground state.", "The magnetic order is undecided, since the lowest states are too close to rank with confidence.", "r²SCAN puts europium's filled 4f states too high, which often closes a gap, and then makes its magnetic order unreliable. In that functional the crystal's electrons nearly fill whole bands, so the real one may well be a semiconductor.", "Spin–orbit coupling takes the ground state's density of states at the Fermi level from 0.11 to 1.06 per eV per atom. So large a change may come from a sharp peak, and is then unreliable.", "r²SCAN+rVV10 can choose the wrong magnetic order in a metal."]}, "run_times": {"this_property": ["r²SCAN+rVV10 single point with electric field gradients, 2 runs (4 atoms, spin-polarised): 55 s (8,000 k-points) and 70 s (2,916 k-points) on 16 vCPUs."]}}